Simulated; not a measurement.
{"formula": "Ag3(PO4)2", "space_group": "P-1", "property": "plasma frequency and Fermi velocity", "method": {"name": "r²SCAN", "program": "The DFT code and BoltzTraP2 26.3.1", "known_error": "In our tests on 28 metals, its plasma frequencies missed the measured ones by 13% in the median and were mostly too high, most of all in the magnets Fe and FeSn, at 1.7 and 2.6 times the measured."}, "notes": ["BoltzTraP2 interpolated the bands from 914 irreducible k-points. The sums over the Fermi surface are at 300 K, without spin–orbit coupling. The plasma frequency is Drude's, unscreened. All electrons are taken to have one mean free path λ, which isn't calculated. Correlations that make electrons heavier are left out.", "These are the figures of the magnetic order that is given, and can change much with that order.", "The remaining notes are on the crystal's structure and ground state.", "Without a U, r²SCAN can turn an insulating oxide or halide with moments into a metal.", "r²SCAN can give a metal moments that are too large, or that the real one lacks, and can choose the wrong order."], "caution": "Some of these results are doubtful; see the notes after them.", "structure": {"cell": {"a": 4.988, "b": 5.794, "c": 6.541, "alpha": 75.61, "beta": 85.4, "gamma": 68.77}, "sites": [["Ag", "1a", 0, 0, 0], ["Ag", "2i", 0.2953, 0.2545, 0.3114], ["P", "2i", 0.3688, 0.337, 0.7815], ["O", "2i", 0.1933, 0.6094, 0.677], ["O", "2i", 0.239, 0.2332, -0.003], ["O", "2i", 0.3273, 0.675, 0.1716], ["O", "2i", 0.3719, 0.1512, 0.6449]], "relaxed_in": "r²SCAN", "starting_structure": "a calculated one from the Open Quantum Materials Database"}, "values": {"plasma_frequency_eV": 0.29, "rms_fermi_velocity_1e5_m_per_s": 0.88, "resistivity_times_mean_free_path_1e-16_ohm_m2": 581, "lowest_plasma_frequency_eV": 0.17, "highest_plasma_frequency_eV": 0.41, "resistivity_times_mean_free_path_along_best_axis_1e-16_ohm_m2": 324, "resistivity_times_mean_free_path_along_worst_axis_1e-16_ohm_m2": null}, "ground_state": {"method": "r²SCAN", "program": "dft", "energy_above_hull_meV_per_atom": 24, "magnetic_order": "antiferromagnetic", "kind_of_order_is_decided_in_this_method": false}, "notes_on_the_results": {"notes": ["The plasma frequency is 0.41 eV at 20° from [1−10], 0.23 at 13° from [111] and 0.17 at 15° from [11−1], with a root mean square of 0.29. On their own k-mesh, these sums have 0.054 states per eV and atom at the Fermi level.", "The resistivity times λ is 324 × 10⁻¹⁶ Ω m² at 18° from [1−10], 737 at 19° from [011] and 1400 at 12° from [11−1], with a harmonic mean of 581. A product of over 999 isn't given as a value, since it is only rough, and the k-mesh's noise can make it far too low.", "A plasma frequency under 0.2 eV may be mostly the k-mesh's noise.", "In this method it has few carriers, whose number rests on a slight overlap of the bands, so these figures are only rough.", "The remaining notes are on the crystal's structure and ground state.", "The magnetic order is undecided, since the lowest states are too close to rank with confidence."]}, "run_times": {"this_property": ["r²SCAN single point with band energies, 7 runs (26 atoms, 270 k-points, spin-polarised): from 74 s (bands at 304 k-points) to 2.1 min (bands at 320 k-points) on 16 vCPUs (AMD EPYC), summing to 11 min.", "BoltzTraP2, band interpolation and Boltzmann transport, 3 runs (26 atoms, 8 bands): from 4 s (122 irreducible k-points) to 7 s (914 irreducible k-points) on 4 vCPUs (AMD EPYC), summing to 15 s.", "Together these used 2.9 vCPU-hours."]}}